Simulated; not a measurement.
{"material": "R-3m PtTe(0001) on I4/m Nb₄N₅(001)", "family": "joints between two conductors", "design": {"substrate": "Nb4N5", "film": "PtTe", "fit": 1}, "method": "One abrupt interface between two stoichiometric slabs in vacuum, at 0 K, with the film strained to the substrate. Indices are on the axes of each space group's standard setting. Each crystal was relaxed beforehand in r²SCAN+rVV10 in VASP. The learned potential PET-MAD ranked its faces and endings, and with D3 chose the arrangement, and but for magnetic metals and some other magnets set the film's thinning and inner displacements and each slab's far face, which DFT holds as they are. r²SCAN+rVV10 in our DFT code (PAW, 480 eV, dipole correction) relaxed up to 6 Å on each side of the interface, and the same atoms of each slab alone, for up to three pairs of endings. The values are those of the pair with the highest work of separation less the cost of its two cuts, which is the potential's less what the bare slabs gain in DFT.", "check_against_measurements": {"summary": "The works were compared with published values for 30 pairs. The 6 pairs of solid elements, whose values rest on estimated surface energies, were 0.27 J/m² off (root mean square), but the 24 of a metal on a carbide, nitride or boride, mostly measured as liquid drops and then raised by 28% (the median by which the solid metals' calculated surface energies exceed their liquids' measured surface tensions), were 1.3 J/m² too high on average, and their differences hardly beat predicting none (1.15 against 1.26 J/m²). The work functions of 41 faces, nearly all of elements, were 0.31 eV off, and 0.11 eV too low on average. Works between other compounds, and the distance, are unchecked. About a fifth of the library was added after this comparison: most of its magnets, ordered alloys and semimetals, every crystal of over 24 atoms, and those with Pr, Nd or a noble gas.", "properties": {"work of separation": {"bar": "missed, with an error in a change of 1.18 J/m², against a bar of 0.45 and 1.44 for predicting no change", "least_change_taken_as_resolved": "1.45 J/m²"}, "contact potential": {"bar": "missed, with an error in a change of 0.41 eV, against a bar of 0.30 and 0.82 for predicting no change", "least_change_taken_as_resolved": "0.45 eV"}}}, "warnings": ["Nothing tests how far the two crystals would react in time, or whether this interface could be grown. Other faces, endings or oxygen contents can give very different values."], "substrate": {"formula": "Nb4N5", "space_group": "I4/m", "lattice_lengths_A": [6.866, 6.866, 4.275], "face": "(001)", "cells_in_the_ending": 1, "outer_planes_before_relaxing": "Nb₄N₅, Nb₄N₅ at 2.1 Å", "on_the_relaxed_bare_face": "each element's outermost atom lies at a depth of 0.0 Å for N and 0.4 Å for Nb", "bare_work_function_eV": 3.07}, "film": {"formula": "PtTe", "space_group": "R-3m", "lattice_lengths_A": [3.96, 3.96, 20.328], "face": "(0001)", "cells_in_the_ending": 1, "outer_planes_before_relaxing": "Te, Pt at 1.2 Å, Pt at 2.7 Å", "on_the_relaxed_bare_face": "each element's outermost atom lies at a depth of 0.0 Å for Te and 1.2 Å for Pt", "note": "The lattice lengths are the unstrained crystal's, and the bare levels the strained film's.", "bare_work_function_eV": 4.85}, "fit": "10 cells of PtTe(0001) on 3 of Nb₄N₅(001), with [10-10] along [100], in 141.4 Å² and 242 atoms; the film is strained by +4.0% and +0.1% in the plane and −2.2% along its normal", "values": {"work_of_separation_J_per_m2": 1.0, "shortest_distance_across_A": 2.98, "contact_potential_eV": 1.77}, "standard_errors": {}, "definitions": {"work_of_separation_J_per_m2": "The energy to part the interface into two relaxed slabs, with the film still strained.", "shortest_distance_across_A": "The shortest distance between an atom of the substrate and one of the film.", "contact_potential_eV": "The film's work function less the substrate's, on the bare faces that join."}, "search": ["the learned potential PET-MAD, with D3's dispersion, relaxed 32 placings, and has a work of separation of 0.93 J/m² for this one", "Nb₄N₅ ends, before relaxing and in one cell of its face, in Nb₄N₅, Nb₄N₅ at 2.1 Å", "PtTe ends, before relaxing and in one cell of its face, in Te, Pt at 1.2 Å, Pt at 2.7 Å"], "other_endings": [], "bonding": "shortest distance across 2.98 Å (Te–Nb, the film's atom first); contacts within 1.17 times their covalent radii and 0.7 Å of both atoms' shortest: Te–Nb 7.1 per nm² at 2.98–3.26 Å", "structure": {"cell_A": [[6.866, 0.0, 0.0], [0.0, 20.597, 0.0], [0.0, 0.0, 38.4]], "symbols": "Nb Nb Nb Nb N N N N N Nb Nb Nb Nb N N N N N Nb Nb Nb Nb N N N N N Nb Nb Nb Nb N N N N N Nb Nb Nb Nb N N N N N Nb Nb Nb Nb N N N N N Nb Nb Nb Nb N N N N N Nb Nb Nb Nb N N N N N Nb Nb Nb Nb N N N N N Nb Nb Nb Nb N N N N N Nb Nb Nb Nb N N N N N Nb Nb Nb Nb N N N N N Nb Nb Nb Nb N N N N N Nb Nb Nb Nb N N N N N Nb Nb Nb Nb N N N N N Nb Nb Nb Nb N N N N N Nb Nb Nb Nb N N N N N Nb Nb Nb Nb N N N N N Te Pt Pt Te Te Pt Pt Te Te Pt Pt Te Te Pt Pt Te Te Pt Pt Te Te Pt Pt Te Te Pt Pt Te Te Pt Pt Te Te Pt Pt Te Te Pt Pt Te Te Pt Pt Te Te Pt Pt Te Te Pt Pt Te Te Pt Pt Te Te Pt Pt Te Te Pt Pt Te Te Pt Pt Te Te Pt Pt Te Te Pt Pt Te Te Pt Pt Te", "substrate_atoms": 162, "positions_from_the_learned_potential_A": [[1.38, 4.21, 7.47], [5.49, 2.65, 7.46], [2.66, 1.38, 7.46], [4.21, 5.48, 7.47], [3.43, 3.43, 7.13], [6.18, 4.71, 7.27], [0.69, 2.15, 7.27], [2.16, 6.18, 7.27], [4.71, 0.68, 7.27], [4.92, 0.68, 9.46], [1.95, 6.19, 9.45], [6.19, 4.92, 9.45], [0.68, 1.94, 9.45], [0.0, 20.59, 9.48], [2.78, 1.38, 9.43], [4.08, 5.48, 9.43], [5.48, 2.78, 9.43], [1.38, 4.08, 9.43], [1.48, 4.15, 11.58], [5.39, 2.71, 11.58], [2.71, 1.47, 11.58], [4.15, 5.39, 11.58], [3.43, 3.43, 11.6], [6.21, 4.75, 11.59], [0.65, 2.12, 11.6], [2.11, 6.22, 11.6], [4.75, 0.64, 11.6], [4.91, 0.72, 13.71], [1.95, 6.15, 13.72], [6.15, 4.92, 13.7], [0.72, 1.94, 13.7], [6.86, 20.59, 13.7], [2.79, 1.31, 13.67], [4.08, 5.56, 13.67], [5.55, 2.79, 13.66], [1.31, 4.08, 13.66], [1.5, 4.11, 15.79], [5.36, 2.76, 15.79], [2.75, 1.48, 15.81], [4.12, 5.38, 15.82], [3.44, 3.43, 15.76], [6.22, 4.82, 15.82], [0.65, 2.06, 15.82], [2.07, 6.2, 15.86], [4.79, 0.67, 15.85], [4.81, 0.86, 17.85], [2.08, 6.0, 17.85], [6.1, 4.86, 17.8], [0.76, 1.99, 17.78], [6.79, 0.05, 18.05], [2.76, 1.36, 17.95], [4.11, 5.49, 17.96], [5.61, 2.81, 17.89], [1.26, 4.06, 17.89], [1.38, 11.08, 7.47], [5.49, 9.52, 7.46], [2.66, 8.25, 7.46], [4.21, 12.35, 7.47], [3.43, 10.3, 7.13], [6.18, 11.57, 7.27], [0.69, 9.02, 7.27], [2.16, 13.05, 7.27], [4.71, 7.55, 7.27], [4.92, 7.54, 9.46], [1.95, 13.05, 9.45], [6.19, 11.79, 9.45], [0.68, 8.81, 9.45], [0.0, 6.86, 9.48], [2.78, 8.25, 9.43], [4.08, 12.35, 9.43], [5.48, 9.65, 9.43], [1.38, 10.95, 9.43], [1.48, 11.02, 11.58], [5.39, 9.58, 11.58], [2.71, 8.34, 11.58], [4.15, 12.25, 11.58], [3.43, 10.3, 11.6], [6.21, 11.61, 11.59], [0.65, 8.99, 11.6], [2.11, 13.09, 11.6], [4.75, 7.51, 11.6], [4.92, 7.59, 13.71], [1.96, 13.0, 13.74], [6.15, 11.77, 13.75], [0.72, 8.83, 13.74], [0.01, 6.87, 13.7], [2.78, 8.19, 13.7], [4.08, 12.42, 13.71], [5.55, 9.65, 13.69], [1.32, 10.94, 13.71], [1.46, 11.0, 15.89], [5.38, 9.59, 15.85], [2.75, 8.34, 15.86], [4.13, 12.24, 15.87], [3.42, 10.29, 15.85], [6.2, 11.63, 15.92], [0.66, 8.93, 15.88], [2.1, 13.08, 15.9], [4.8, 7.5, 15.85], [4.81, 7.56, 17.87], [1.81, 12.98, 17.96], [5.97, 11.45, 17.94], [0.86, 8.81, 17.91], [0.08, 6.82, 18.07], [2.81, 8.09, 18.0], [4.21, 12.5, 17.97], [5.57, 9.5, 18.01], [1.22, 10.96, 18.03], [1.38, 17.94, 7.47], [5.49, 16.38, 7.46], [2.66, 15.11, 7.46], [4.21, 19.21, 7.47], [3.43, 17.16, 7.13], [6.18, 18.44, 7.27], [0.69, 15.88, 7.27], [2.16, 19.91, 7.27], [4.71, 14.41, 7.27], [4.92, 14.41, 9.46], [1.95, 19.92, 9.45], [6.19, 18.65, 9.45], [0.68, 15.67, 9.45], [0.0, 13.73, 9.48], [2.78, 15.11, 9.43], [4.08, 19.21, 9.43], [5.48, 16.51, 9.43], [1.38, 17.81, 9.43], [1.48, 17.88, 11.58], [5.39, 16.44, 11.58], [2.71, 15.21, 11.58], [4.15, 19.12, 11.58], [3.43, 17.16, 11.6], [6.21, 18.48, 11.59], [0.65, 15.85, 11.6], [2.11, 19.95, 11.6], [4.75, 14.38, 11.6], [4.9, 14.45, 13.76], [1.95, 19.87, 13.72], [6.14, 18.63, 13.73], [0.72, 15.68, 13.75], [0.0, 13.73, 13.74], [2.78, 15.04, 13.71], [4.08, 19.28, 13.69], [5.55, 16.51, 13.71], [1.32, 17.81, 13.69], [1.48, 17.89, 15.85], [5.38, 16.49, 15.88], [2.76, 15.2, 15.88], [4.11, 19.13, 15.86], [3.43, 17.17, 15.84], [6.2, 18.54, 15.87], [0.67, 15.84, 15.9], [2.05, 19.97, 15.86], [4.82, 14.38, 15.89], [4.78, 14.57, 17.92], [2.04, 19.9, 17.88], [6.0, 18.62, 17.91], [0.89, 15.97, 17.91], [0.07, 13.75, 18.11], [2.75, 15.0, 18.04], [4.06, 19.38, 17.99], [5.63, 16.5, 18.02], [1.28, 17.94, 18.0], [6.03, 8.53, 31.27], [4.93, 6.47, 30.1], [3.82, 8.53, 28.64], [2.72, 6.47, 27.44], [4.96, 6.44, 24.69], [3.87, 8.56, 23.53], [6.19, 8.6, 22.11], [5.04, 6.63, 20.86], [6.03, 12.65, 31.27], [4.93, 10.59, 30.1], [3.82, 12.65, 28.64], [2.72, 10.59, 27.44], [5.03, 10.56, 24.77], [3.96, 12.64, 23.58], [6.27, 12.69, 22.14], [5.16, 10.71, 20.93], [2.6, 10.59, 31.27], [1.5, 8.53, 30.1], [0.39, 10.59, 28.64], [6.15, 8.53, 27.44], [1.53, 8.49, 24.72], [0.5, 10.61, 23.55], [2.81, 10.63, 22.1], [1.6, 8.66, 20.9], [6.03, 16.77, 31.27], [4.93, 14.71, 30.1], [3.82, 16.77, 28.64], [2.72, 14.71, 27.44], [5.03, 14.71, 24.8], [3.93, 16.77, 23.57], [6.25, 16.72, 22.16], [5.1, 14.7, 20.94], [2.6, 14.71, 31.27], [1.5, 12.65, 30.1], [0.39, 14.71, 28.64], [6.15, 12.65, 27.44], [1.62, 12.63, 24.79], [0.51, 14.71, 23.62], [2.82, 14.7, 22.19], [1.75, 12.7, 20.94], [6.03, 0.29, 31.27], [4.93, 18.83, 30.1], [3.82, 0.29, 28.64], [2.72, 18.83, 27.44], [5.03, 18.86, 24.72], [3.89, 0.28, 23.46], [6.24, 0.24, 22.08], [5.22, 18.73, 20.9], [2.6, 18.83, 31.27], [1.5, 16.77, 30.1], [0.39, 18.83, 28.64], [6.15, 16.77, 27.44], [1.61, 16.79, 24.8], [0.52, 18.8, 23.52], [2.82, 18.76, 22.03], [1.67, 16.64, 20.93], [6.03, 4.41, 31.27], [4.93, 2.35, 30.1], [3.82, 4.41, 28.64], [2.72, 2.35, 27.44], [4.95, 2.38, 24.64], [3.84, 4.43, 23.41], [6.15, 4.43, 21.9], [5.08, 2.22, 20.86], [2.6, 2.35, 31.27], [1.5, 0.29, 30.1], [0.39, 2.35, 28.64], [6.15, 0.29, 27.44], [1.55, 0.34, 24.66], [0.41, 2.39, 23.42], [2.75, 2.33, 22.0], [1.7, 0.2, 20.88], [2.6, 6.47, 31.27], [1.5, 4.41, 30.1], [0.39, 6.47, 28.64], [6.15, 4.41, 27.44], [1.53, 4.42, 24.66], [0.41, 6.46, 23.45], [2.72, 6.55, 22.03], [1.7, 4.47, 20.89]], "relaxed_positions_A": [[1.38, 4.21, 7.47], [5.49, 2.65, 7.46], [2.66, 1.38, 7.46], [4.21, 5.48, 7.47], [3.43, 3.43, 7.13], [6.18, 4.71, 7.27], [0.69, 2.15, 7.27], [2.16, 6.18, 7.27], [4.71, 0.68, 7.27], [4.92, 0.68, 9.46], [1.95, 6.19, 9.45], [6.19, 4.92, 9.45], [0.68, 1.94, 9.45], [0.0, 20.59, 9.48], [2.78, 1.38, 9.43], [4.08, 5.48, 9.43], [5.48, 2.78, 9.43], [1.38, 4.08, 9.43], [1.48, 4.15, 11.58], [5.39, 2.71, 11.58], [2.71, 1.47, 11.58], [4.15, 5.39, 11.58], [3.43, 3.43, 11.6], [6.21, 4.75, 11.59], [0.65, 2.12, 11.6], [2.11, 6.22, 11.6], [4.75, 0.64, 11.6], [4.9, 0.71, 13.79], [1.97, 6.15, 13.79], [6.14, 4.94, 13.75], [0.72, 1.92, 13.74], [6.86, 20.58, 13.74], [2.8, 1.34, 13.67], [4.07, 5.52, 13.67], [5.58, 2.77, 13.67], [1.29, 4.09, 13.67], [1.49, 4.12, 15.84], [5.38, 2.74, 15.83], [2.74, 1.51, 15.81], [4.13, 5.35, 15.82], [3.43, 3.43, 15.78], [6.23, 4.81, 15.86], [0.64, 2.06, 15.85], [2.1, 6.21, 15.88], [4.75, 0.65, 15.87], [4.74, 0.87, 17.9], [2.12, 5.99, 17.91], [6.1, 4.92, 17.86], [0.76, 1.93, 17.84], [6.78, 0.03, 18.06], [2.78, 1.43, 17.96], [4.08, 5.43, 17.98], [5.63, 2.81, 17.9], [1.24, 4.05, 17.9], [1.38, 11.08, 7.47], [5.49, 9.52, 7.46], [2.66, 8.25, 7.46], [4.21, 12.35, 7.47], [3.43, 10.3, 7.13], [6.18, 11.57, 7.27], [0.69, 9.02, 7.27], [2.16, 13.05, 7.27], [4.71, 7.55, 7.27], [4.92, 7.54, 9.46], [1.95, 13.05, 9.45], [6.19, 11.79, 9.45], [0.68, 8.81, 9.45], [0.0, 6.86, 9.48], [2.78, 8.25, 9.43], [4.08, 12.35, 9.43], [5.48, 9.65, 9.43], [1.38, 10.95, 9.43], [1.48, 11.02, 11.58], [5.39, 9.58, 11.58], [2.71, 8.34, 11.58], [4.15, 12.25, 11.58], [3.43, 10.3, 11.6], [6.21, 11.61, 11.59], [0.65, 8.99, 11.6], [2.11, 13.09, 11.6], [4.75, 7.51, 11.6], [4.89, 7.57, 13.77], [1.99, 13.01, 13.82], [6.15, 11.81, 13.78], [0.72, 8.82, 13.79], [0.0, 6.87, 13.74], [2.79, 8.21, 13.7], [4.09, 12.4, 13.71], [5.56, 9.63, 13.7], [1.29, 10.95, 13.71], [1.46, 11.0, 15.9], [5.39, 9.58, 15.87], [2.72, 8.38, 15.87], [4.13, 12.24, 15.9], [3.43, 10.3, 15.87], [6.22, 11.63, 15.89], [0.63, 8.92, 15.9], [2.08, 13.09, 15.91], [4.76, 7.5, 15.87], [4.8, 7.56, 17.93], [2.12, 12.89, 17.97], [5.97, 11.43, 17.99], [0.84, 8.73, 17.97], [0.07, 6.83, 18.1], [2.82, 8.14, 18.02], [4.11, 12.44, 18.08], [5.55, 9.52, 18.05], [1.21, 11.01, 18.03], [1.38, 17.94, 7.47], [5.49, 16.38, 7.46], [2.66, 15.11, 7.46], [4.21, 19.21, 7.47], [3.43, 17.16, 7.13], [6.18, 18.44, 7.27], [0.69, 15.88, 7.27], [2.16, 19.91, 7.27], [4.71, 14.41, 7.27], [4.92, 14.41, 9.46], [1.95, 19.92, 9.45], [6.19, 18.65, 9.45], [0.68, 15.67, 9.45], [0.0, 13.73, 9.48], [2.78, 15.11, 9.43], [4.08, 19.21, 9.43], [5.48, 16.51, 9.43], [1.38, 17.81, 9.43], [1.48, 17.88, 11.58], [5.39, 16.44, 11.58], [2.71, 15.21, 11.58], [4.15, 19.12, 11.58], [3.43, 17.16, 11.6], [6.21, 18.48, 11.59], [0.65, 15.85, 11.6], [2.11, 19.95, 11.6], [4.75, 14.38, 11.6], [4.87, 14.47, 13.82], [1.98, 19.89, 13.77], [6.14, 18.65, 13.78], [0.73, 15.66, 13.81], [-0.01, 13.74, 13.77], [2.81, 15.07, 13.71], [4.07, 19.25, 13.7], [5.57, 16.51, 13.7], [1.3, 17.83, 13.7], [1.47, 17.88, 15.87], [5.42, 16.44, 15.89], [2.7, 15.24, 15.9], [4.13, 19.08, 15.87], [3.44, 17.16, 15.88], [6.22, 18.54, 15.89], [0.63, 15.82, 15.92], [2.1, 19.96, 15.88], [4.75, 14.38, 15.94], [5.07, 14.51, 18.02], [2.05, 19.91, 17.92], [6.01, 18.73, 17.96], [0.92, 16.02, 18.0], [-0.07, 13.74, 18.14], [2.66, 14.97, 18.02], [4.04, 19.33, 18.02], [5.64, 16.47, 18.04], [1.29, 17.94, 18.05], [6.16, 8.61, 31.2], [5.06, 6.55, 30.03], [3.95, 8.61, 28.57], [2.85, 6.55, 27.37], [4.96, 6.51, 24.67], [3.9, 8.63, 23.53], [6.23, 8.68, 22.11], [5.06, 6.73, 20.85], [6.16, 12.73, 31.2], [5.06, 10.67, 30.03], [3.95, 12.73, 28.57], [2.85, 10.67, 27.37], [5.06, 10.63, 24.75], [3.99, 12.71, 23.59], [6.34, 12.77, 22.18], [5.24, 10.81, 20.91], [2.73, 10.67, 31.2], [1.63, 8.61, 30.03], [0.52, 10.67, 28.57], [6.28, 8.61, 27.37], [1.55, 8.53, 24.71], [0.54, 10.67, 23.55], [2.88, 10.72, 22.07], [1.63, 8.74, 20.89], [6.16, 16.85, 31.2], [5.06, 14.79, 30.03], [3.95, 16.85, 28.57], [2.85, 14.79, 27.37], [5.06, 14.8, 24.8], [3.96, 16.87, 23.58], [6.31, 16.8, 22.17], [5.15, 14.76, 20.99], [2.73, 14.79, 31.2], [1.63, 12.73, 30.03], [0.52, 14.79, 28.57], [6.28, 12.73, 27.37], [1.65, 12.7, 24.79], [0.55, 14.8, 23.64], [2.87, 14.78, 22.21], [1.78, 12.79, 20.94], [6.16, 0.37, 31.2], [5.06, 18.91, 30.03], [3.95, 0.37, 28.57], [2.85, 18.91, 27.37], [5.04, 18.98, 24.71], [3.89, 0.38, 23.43], [6.26, 0.33, 22.06], [5.27, 18.8, 20.9], [2.73, 18.91, 31.2], [1.63, 16.85, 30.03], [0.52, 18.91, 28.57], [6.28, 16.85, 27.37], [1.63, 16.9, 24.79], [0.54, 18.9, 23.51], [2.87, 18.83, 22.01], [1.71, 16.69, 20.91], [6.16, 4.49, 31.2], [5.06, 2.43, 30.03], [3.95, 4.49, 28.57], [2.85, 2.44, 27.37], [4.95, 2.48, 24.62], [3.86, 4.51, 23.37], [6.17, 4.51, 21.8], [5.07, 2.26, 20.81], [2.73, 2.43, 31.2], [1.63, 0.37, 30.03], [0.52, 2.43, 28.57], [6.28, 0.38, 27.37], [1.55, 0.46, 24.65], [0.41, 2.49, 23.39], [2.76, 2.43, 21.95], [1.72, 0.28, 20.85], [2.73, 6.55, 31.2], [1.63, 4.49, 30.03], [0.52, 6.55, 28.57], [6.28, 4.49, 27.37], [1.53, 4.5, 24.65], [0.41, 6.52, 23.42], [2.76, 6.64, 22.04], [1.73, 4.6, 20.83]], "largest_force_eV_per_A": 0.067}, "run_times": ["structure search with the learned potential PET-MAD and D3 (242 atoms): 451 s on 16 vCPUs (AMD EPYC).", "r²SCAN+rVV10 relaxation of a slab in our DFT code, 3 runs (80 to 242 atoms): 121 to 1,813 s each on 16 vCPUs (AMD EPYC).", "r²SCAN+rVV10 single point of a slab in our DFT code (242 atoms): 509 s on 60 vCPUs (Intel Xeon).", "r²SCAN+rVV10 single point of a slab in our DFT code, 2 runs (80 to 162 atoms): 147 to 156 s each on 16 vCPUs (AMD EPYC)."]}